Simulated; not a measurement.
{"formula": "Bi3Te2Se2", "space_group": "C2/m", "property": "orbital make-up of the electronic states", "method": {"name": "r²SCAN+rVV10, with Löwdin's projections of the states", "program": "our DFT code", "known_error": "In our tests on 61 crystals, our DFT code and VASP agreed within 0.05 eV on a centre and 1 point on a share nine times in ten, but another choice of orbitals often changes a share by 10 to 60% of itself, and typically moves a centre by 0.1 eV, or by 0.3 for an early metal's d and 0.7 for a metal's p."}, "notes": ["Our DFT code projects the states on free atoms' orbitals, made orthogonal by Löwdin's method, and our own script averages over energy, so counts and shares are approximate.", "A shell's centre is the mean energy of the middle 80% of its filled states, over all its element's atoms, and its marks are the means around their 10% and 90% points. Its count includes its share of the bonds, so a formally empty shell has one too.", "Energies are from the Fermi level, and states are counted down to −17 eV. A shell may have gaps between its marks, so its centre is a mean and needn't be a level. Weight in a distant band can pull a mark far out, and the centre too.", "Densities of states are of both spins, and are converged to about 5%, except beside narrow peaks and in dips. Those at the Fermi level are averaged over about 0.1 eV, so beside a steep edge they take in its tail.", "The rest of the states lies in shells that aren't named, such as most elements' outer s, or in no orbital, as between the atoms.", "These states are calculated without spin–orbit coupling, which would split Bi 6p, Se 4p and Te 5p."], "caution": "The crystal's structure or ground state is in some doubt; see the notes after the results.", "structure": {"cell": {"a": 16.714, "b": 4.216, "c": 7.521, "beta": 114.92}, "sites": [["Bi", "2a", 0, 0, 0], ["Bi", "4i", 0.2548, 0, 0.2358], ["Te", "4i", 0.3823, 0, 0.7005], ["Se", "4i", 0.1398, 0, 0.8273]], "relaxed_in": "r²SCAN+rVV10", "starting_structure": "a calculated one from the Alexandria database"}, "values": {"filled_shells": {"Bi 6s": {"electrons_per_atom": 2.0, "centre_eV": -11.52, "lower_mark_eV": -14.1, "upper_mark_eV": -5.6}, "Bi 6p": {"electrons_per_atom": 2.5, "centre_eV": null, "lower_mark_eV": null, "upper_mark_eV": -1.5}, "Te 5s": {"electrons_per_atom": 1.9, "centre_eV": -11.6, "lower_mark_eV": -13.2, "upper_mark_eV": -8.5}, "Te 5p": {"electrons_per_atom": 4.4, "centre_eV": -3.08, "lower_mark_eV": -5.9, "upper_mark_eV": -1.7}, "Se 4p": {"electrons_per_atom": 4.5, "centre_eV": -3.57, "lower_mark_eV": -6.1, "upper_mark_eV": -2.0}}, "states_at_the_fermi_level_per_eV_per_atom": 0.36, "mean_states_per_eV_per_atom_in_ranges_from_the_fermi_level": {"−1.5 to 0 eV": 0.13, "−0.3 to 0 eV": 0.3, "0 to 0.3 eV": 0.45, "0 to 1.5 eV": 0.62}, "shares_at_the_fermi_level_percent": {"Bi 6p": 69, "Te 5p": 12, "Se 4p": 8, "Te 5s": 3, "Bi 6s": 1, "the rest": 8}, "states_at_the_fermi_level_per_eV_per_atom_of_its_element": {"Bi 6s": 0.007, "Bi 6p": 0.58, "Te 5s": 0.04, "Te 5p": 0.15, "Se 4p": 0.097}}, "ground_state": {"method": "r²SCAN+rVV10", "program": "our DFT code", "energy_above_hull_meV_per_atom": 136, "magnetic_order": "none"}, "notes_on_the_results": {"notes": ["Part of Bi 6p lies far down, among the s bands, which pull its lower mark down to −10.3 eV, and can pull its centre too, which comes out at −4.45 eV, so neither is given as a value.", "Within 1.5 eV of the Fermi level the density of states, per eV and atom and averaged over about 0.1 eV, is highest (0.83) at the upper end of that range. Unaveraged, it is under 0.002, as in a gap or a very light band, from about −1.18 to −0.78 eV.", "The remaining notes are on the crystal's structure and ground state.", "Spin–orbit coupling takes the ground state's density of states at the Fermi level from 0.36 to 0.52 per eV per atom. So large a change may come from a sharp peak, and is then unreliable."]}, "run_times": {"this_property": ["Our DFT code, r²SCAN+rVV10 single point with density of states (7 atoms, 405 k-points, 2,560-point k-mesh for the density of states): 59 s on 16 vCPUs (AMD EPYC)."]}}